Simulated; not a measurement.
{"formula": "Bi12GeO20", "space_group": "I23", "property": "point defect", "of": {"defect": "F on O's site", "site": ["O", "8c", 0.3049, 0.3049, 0.3049]}, "method": {"name": "HSE06 supercell at one k-point, with the atoms held where r²SCAN left them after a search in PBEsol, and corrected for its size", "program": "VASP 6.6.1, with our DFT code for the band gap and the permittivities, and pydefect 0.10.1 for the correction", "known_error": "Twenty donors' levels were 0.13 eV from measured ones on average, but the eight deeper than 0.1 eV were 0.3 off and the worst 1.2."}, "notes": ["Only the nearest neighbours are listed, so longer bonds may be left out.", "In such a compound of Bi, HSE06's gap may be too wide as well as too narrow, and the levels' depths err with it.", "The remaining notes are on the crystal's structure and ground state.", "With spin–orbit coupling a gap in r²SCAN is usually too narrow, so it needn't be nearer the real one than the gap without."], "caution": "The crystal's structure or ground state is in some doubt; see the notes after the results.", "structure": {"cell": {"a": 10.191}, "sites": [["Bi", "24f", 0.0165, 0.1762, 0.6813], ["Ge", "2a", 0, 0, 0], ["O", "8c", 0.1004, 0.1004, 0.1004], ["O", "8c", 0.3049, 0.3049, 0.3049], ["O", "24f", 0.0127, 0.3663, 0.2514]], "relaxed_in": "r²SCAN", "starting_structure": "a measured one from the Crystallography Open Database"}, "values": {"host_band_gap_eV": 3.62, "stable_charges": [1, -1], "transition_levels": [{"charges": "+1/-1", "above_valence_band_eV": 3.37, "below_conduction_band_eV": 0.25}]}, "ground_state": {"method": "r²SCAN", "program": "our DFT code", "energy_above_hull_meV_per_atom": 0, "magnetic_order": "none"}, "notes_on_the_results": {"notes": ["Charges from +1 to −1 were calculated, in a supercell of 66 atoms whose images lie 10.2 Å apart. There, at one mean-value k-point, away from Γ, VASP relaxed eleven defect structures with PBEsol, and then, with r²SCAN, the best at each charge that the defect held. A relaxation stops, often at its first step in the second functional, once it is predicted to gain under 4 meV more in the first or 8 meV in the second, and that gain is counted. One that runs out of steps may have up to 50 meV left. The size correction (after Kumagai and Oba) uses a static permittivity of 37. Of three sites it is on the one that is lowest at a charge of +1, by 0.10 and 0.31 eV in PBEsol. Its other charges were started only there, and on another site its levels may differ.", "VASP then ran HSE06 on two of the defect's structures and on the perfect cell, with the atoms held. Those are the states that were stable in r²SCAN or might become so, and the hybrid hasn't tested any other charge. The valence-band top is the perfect cell's highest level, moved by r²SCAN's step from its k-point to the true top, and the gap of 3.6 eV is HSE06's by our DFT code. These values leave out spin–orbit coupling, which narrows the ground state's gap by 0.32 eV.", "As the Fermi level rises through the gap, the defect's charge goes from +1 to −1. (+1/−1) lies 3.37 eV above the valence-band top and 0.25 eV below the conduction-band bottom. It takes more than one electron at once (negative U), and there the charge 0 lies 0.24 eV higher by a hydrogen-like estimate.", "Counting from the valence-band top, the study from r²SCAN's energies, in the same gap, has (+1/−1) at 3.32 eV.", "At a charge of +1, it has 3 Bi at 2.44 Å and 3 O at 2.81 Å, where O had 3 Bi at 2.22 Å and 3 O at 2.80 Å. At a charge of −1, it has 6 O at 2.51 to 2.96 Å and 6 Bi at 2.56 to 2.75 Å, where O had 3 Bi at 2.22 Å and 2 O at 2.80 Å, and lies 1.3 Å off the site.", "The remaining notes are on the crystal's structure and ground state.", "The ground state's band edges weren't searched for again with spin–orbit coupling, so its gap with that may be too wide.", "Without spin–orbit coupling, a wide gap in r²SCAN of an oxide of Bi is typically within about 10% of the measured edge of absorption."]}, "run_times": {"this_property": ["Our DFT code, r²SCAN single point (33 atoms, 5×5×5 k-mesh): 55 s on 4 vCPUs (Intel Xeon 6975P-C).", "Our DFT code, HSE06 single point with band energies (33 atoms, 3×3×3 k-mesh, bands at 2 k-points): 2.7 min on 16 vCPUs (Intel Xeon).", "Our DFT code, r²SCAN single point with band energies (33 atoms, 32 k-points, bands at 4 k-points): 27 s on 4 vCPUs (AMD EPYC).", "Our DFT code, r²SCAN DFPT Γ-point phonons, permittivity and Born charges with their ground state (33 atoms, 3×3×3 k-mesh, further k-points of its own for the field's response): 2.0 min on 16 vCPUs (AMD EPYC).", "pydefect, finite-size charge corrections, 15 runs: 2 to 3 s each on 4 vCPUs (AMD EPYC), summing to 37 s.", "Its runs, timed or not, include those on the perfect crystal, and the semilocal search for the defect's structures."]}}